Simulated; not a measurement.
{"material": "W on AlGaAs₂(001)", "family": "semiconductors under one contact", "design": {"semiconductor": "AlGaAs2", "face": "(001)", "contact": "W"}, "name": "W on AlGaAs₂(001)", "semiconductor": "AlGaAs2", "semiconductor_face": "(001)", "contact": "W", "contact_structure": "bcc", "contact_space_group": "Im-3m", "spin": "none, so any magnetic order is left out", "terminating_element": null, "segregated_element": null, "method": "Periodic cells of alternating semiconductor and contact, each with two interfaces and its own orientation of the contact, which takes the strain. The learned potential PET-MAD chose each cell's endings and arrangement. Our DFT code then relaxed all but the semiconductor's middle in r²SCAN (PAW, 480 eV). A barrier joins r²SCAN's Fermi level to the bulk's HSE06 band edges through the electrostatic potential in that middle, with spin–orbit coupling in the valence edge. It and the interface energy are means of the cell's two interfaces. The interface energy is against the bulk semiconductor and the strained contact, whose strain energy is the learned potential's, at the chemical potentials given, which are in the middle of any range that is left free, and against the pure element for any added atoms. That with no reservoir has each cell at the potentials that favour it least, of those that the two crystals allow with the difference between the two mixed elements held as given. A relaxation has settled once its forces are under 0.12 eV/Å and the next step promises under 0.03 eV, or once they are under 0.35 eV/Å and two steps have gained under 0.03 eV.", "check_against_measurements": {"summary": "The calculated electron barriers were compared with 84 published values, for cleanly laid metals and a few silicides on 16 semiconductors, and their difference between two semiconductors under one contact was 0.42 eV off (root mean square), or 0.38 eV without two partly finished cases. Diamond, SiC, GaN and ZnO were then set aside, as their barriers had been 0.6 to 1.2 eV off in separate checks of changing the contact, and on the other eleven it was 0.30 eV off, against 0.58 eV for predicting none, with barriers that were 0.16 eV too low on average, and nearly 0.4 eV on ZnS, ZnTe and CdTe. The difference between two contacts on one III–V crystal was worse than predicting none, and so was that between two nitrides or other such compounds on Si or Ge. On Ge, counting a later comparison, six of the seven contacts that were calculated under 0.35 eV measure 0.49 to 0.60. The ordered alloys, InAs, GaSb, AlSb, AlP, BP, BAs, BeTe, CdSe, the polar faces of CdS, compound contacts on any of these but Si and Ge, hole barriers, interface energies and the effect of changing the face are unchecked.", "properties": {"electron barrier": {"bar": "missed, with an error in a change of 0.42 eV, against a bar of 0.40 and 1.50 for predicting no change, once two partly finished cases are counted", "least_change_taken_as_resolved": "0.45 eV"}}, "failed": {"a barrier's change between two contacts on one III–V crystal": "an error in a change of 0.22 eV, against a bar of 0.40 and 0.17 for predicting no change", "a barrier's change between two nitrides or other such compounds on Si or Ge": "an error in a change of 0.36 eV, against a bar of 0.40 and 0.26 for predicting no change"}}, "notes": ["arsenic's chemical potential is against its layers as r²SCAN relaxed them, which lie much further apart than in grey arsenic", "every interface is clean and at 0 K; the search lets the outer 3 to 4 Å of each crystal mix, which for a reactive metal can take up most or all of the contact, as that may be only 11 Å thick", "the search is short and can miss the lowest arrangement, and the barriers have no image lowering or band bending", "the k-mesh is shifted to leave out the zone's centre, so states at a band's very edge aren't sampled; a negative barrier means that the Fermi level lies in the band, and its size is rough", "VASP supplied the band edges' small steps from the k-mesh to the true extrema, and the spin–orbit shift", "the two mixed elements' chemical potentials differ as the energies of formation of AlAs and GaAs do, or as nearly as the contact allows", "AlGaAs₂ is an ordered crystal, which stands for the alloy with equal parts", "a parent compound's calculated gap is 0.2 to 0.4 eV too narrow, so this crystal's is probably narrower than the real alloy's"], "caution": "Some of these results are doubtful; see the notes after them.", "electron_barrier_eV": 0.84, "hole_barrier_eV": 0.9, "hse06_band_gap_eV": 1.74, "interface_energy_J_per_m2": 2.13, "interface_energy_with_no_reservoir_J_per_m2": 2.23, "values_are": "means over the cells", "cells_without_a_result": 0, "barrier_standard_error_eV": 0.2, "barrier_standard_error_is": "from these cells' scatter", "chemical_potentials_against_the_elements_eV": {"Al": -0.79, "Ga": -0.45, "As": -0.45, "W": 0.0}, "cells": [{"contact_face": "(100)", "contact_strains_percent": [0.1, 0.1], "area_angstrom2": 80.6, "formula": "Al18As41Ga20W64", "electron_barrier_eV": 1.03, "hole_barrier_eV": 0.7, "interface_energy_J_per_m2": 2.13, "rough_electron_barriers_at_the_semiconductors_upper_and_lower_faces_from_the_field_in_its_middle_eV": [1.19, 0.88], "k_mesh": [4, 4, 1], "largest_force_eV_per_angstrom": 0.103, "relaxation_settled": true, "thickest_mixed_layer_angstrom": 0.0, "contact_atoms": 64, "contact_atoms_over_3.6_angstrom_from_the_semiconductors": 32, "structure_from_the_learned_potential": {"lattice_angstrom": [[4.015, 8.029, 0.0], [-8.029, 4.015, 0.0], [-0.859, 1.614, 34.482]], "species": ["W", "W", "W", "W", "W", "W", "W", "W", "W", "W", "W", "W", "W", "W", "W", "W", "W", "W", "W", "W", "W", "W", "W", "W", "As", "As", "Al", "As", "As", "Al", "As", "Al", "Ga", "Ga", "Ga", "Ga", "Ga", "As", "As", "As", "As", "As", "Al", "Al", "Al", "Al", "Al", "As", "As", "As", "As", "As", "Ga", "Ga", "Ga", "Ga", "Ga", "As", "As", "As", "As", "As", "Al", "Al", "Al", "Al", "Al", "As", "As", "As", "As", "As", "Ga", "Ga", "Ga", "Ga", "Ga", "As", "As", "As", "As", "As", "Al", "Al", "Al", "Al", "Al", "As", "As", "As", "As", "As", "Ga", "Ga", "Ga", "Ga", "Ga", "As", "As", "As", "As", "As", "As", "W", "W", "W", "W", "W", "W", "W", "W", "W", "W", "W", "W", "W", "W", "W", "W", "W", "W", "W", "W", "W", "W", "W", "W", "W", "W", "W", "W", "W", "W", "W", "W", "W", "W", "W", "W", "W", "W", "W", "W"], "cartesian_positions_angstrom": [[-7.179, 5.424, -13.78], [-0.156, 4.418, -13.727], [-3.161, 3.411, -13.736], [-2.166, 0.405, -13.732], [-4.169, 6.422, -13.764], [-6.173, 2.408, -13.734], [-5.18, 9.437, -13.731], [-1.156, 7.427, -13.726], [-8.193, 3.397, -12.194], [-4.175, 1.397, -12.169], [0.835, 6.432, -12.154], [-1.167, 2.417, -12.154], [-5.15, 4.388, -12.165], [-6.183, 7.457, -12.175], [-2.144, 5.421, -12.162], [-3.168, 8.451, -12.18], [-7.16, 5.368, -10.755], [-0.144, 4.475, -10.527], [-3.146, 3.368, -10.57], [-2.182, 0.364, -10.568], [-6.203, 2.351, -10.541], [-4.134, 6.473, -10.71], [-5.187, 9.516, -10.527], [-1.181, 7.472, -10.54], [-8.11, 3.548, -9.165], [-2.234, 5.414, -9.305], [-0.993, 2.326, -9.204], [0.807, 6.467, -9.125], [-3.297, 8.4, -9.172], [-5.189, 4.491, -9.218], [-4.153, 1.434, -9.172], [-6.194, 7.305, -9.272], [-3.903, 7.27, -6.92], [0.059, 7.993, -7.106], [-0.043, 3.339, -7.011], [-4.018, 4.735, -6.965], [-0.026, 0.654, -6.899], [-6.023, 4.025, -5.658], [2.024, 3.998, -5.778], [2.005, 8.046, -5.65], [-2.018, 4.016, -5.7], [-1.933, 8.009, -5.665], [-2.007, 10.037, -4.256], [-6.022, 6.022, -4.256], [2.007, 6.022, -4.256], [-2.007, 2.007, -4.256], [-2.007, 6.022, -4.256], [0.0, 10.037, -2.844], [-4.015, 6.022, -2.844], [-4.015, 10.037, -2.844], [0.0, 2.007, -2.844], [0.0, 6.022, -2.844], [-4.015, 4.015, -1.422], [-4.015, 8.029, -1.422], [0.0, 0.0, -1.422], [0.0, 4.015, -1.422], [0.0, 8.029, -1.422], [-6.022, 4.015, 0.0], [2.007, 4.015, 0.0], [2.007, 8.029, 0.0], [-2.007, 4.015, 0.0], [-2.007, 8.029, 0.0], [-2.007, 10.037, 1.411], [-6.022, 6.022, 1.411], [2.007, 6.022, 1.411], [-2.007, 2.007, 1.411], [-2.007, 6.022, 1.411], [0.0, 10.037, 2.822], [-4.015, 6.022, 2.822], [-4.015, 10.037, 2.822], [0.0, 2.007, 2.822], [0.0, 6.022, 2.822], [-4.015, 4.015, 4.245], [-4.015, 8.029, 4.245], [0.0, 0.0, 4.245], [0.0, 4.015, 4.245], [0.0, 8.029, 4.245], [-6.011, 4.066, 5.68], [1.997, 3.956, 5.678], [2.006, 8.072, 5.674], [-2.007, 4.009, 5.652], [-2.005, 7.978, 5.673], [1.848, 6.01, 6.982], [-1.85, 10.04, 6.983], [-2.069, 2.059, 7.127], [-1.948, 5.96, 7.126], [-6.024, 6.02, 7.222], [-4.017, 10.028, 8.149], [0.003, 5.783, 8.57], [-4.02, 2.216, 8.573], [-0.071, 2.201, 8.628], [-3.95, 5.825, 8.625], [3.778, 7.978, 9.468], [-3.767, 8.07, 9.482], [0.004, 8.013, 9.594], [0.025, 2.989, 11.258], [-4.056, 5.053, 11.258], [2.063, 7.083, 11.382], [-2.078, 8.99, 11.389], [-2.971, 2.107, 11.558], [-5.102, 7.975, 11.559], [-1.062, 5.935, 11.565], [-6.963, 4.08, 11.562], [-0.007, 8.036, 12.64], [1.02, 5.074, 12.84], [-5.048, 2.966, 12.841], [-4.022, 10.042, 12.874], [-3.011, 7.065, 12.89], [-1.022, 0.974, 12.892], [-2.014, 4.02, 12.891], [-6.029, 6.027, 12.905], [-0.002, 3.031, 14.408], [-4.028, 5.012, 14.408], [1.987, 7.033, 14.419], [-2.006, 9.041, 14.419], [-3.02, 1.999, 14.426], [-1.012, 6.046, 14.426], [-7.046, 4.01, 14.457], [-5.015, 8.048, 14.457], [-0.011, 8.036, 15.968], [0.988, 5.029, 15.992], [-5.024, 3.014, 15.992], [-4.025, 10.044, 16.0], [-3.016, 7.03, 16.006], [-1.019, 1.013, 16.005], [-2.018, 4.022, 16.004], [-6.032, 6.028, 16.013], [-1.014, 6.03, 17.577], [-0.013, 3.019, 17.563], [-5.028, 8.037, 17.576], [-4.023, 5.024, 17.569], [-3.023, 2.015, 17.577], [1.994, 7.035, 17.574], [-7.035, 4.021, 17.58], [-2.014, 9.04, 17.576], [-3.019, 7.033, 19.166], [-2.019, 4.025, 19.169], [0.992, 5.029, 19.162], [-6.03, 6.03, 19.168], [-5.027, 3.019, 19.162], [-0.012, 8.038, 19.162], [-1.016, 1.012, 19.16], [-4.024, 10.044, 19.161]]}, "structure_relaxed_in_r2scan": {"lattice_angstrom": [[4.015, 8.029, 0.0], [-8.029, 4.015, 0.0], [-0.905, 1.584, 34.502]], "species": ["W", "W", "W", "W", "W", "W", "W", "W", "W", "W", "W", "W", "W", "W", "W", "W", "W", "W", "W", "W", "W", "W", "W", "W", "As", "As", "Al", "As", "As", "Al", "As", "Al", "Ga", "Ga", "Ga", "Ga", "Ga", "As", "As", "As", "As", "As", "Al", "Al", "Al", "Al", "Al", "As", "As", "As", "As", "As", "Ga", "Ga", "Ga", "Ga", "Ga", "As", "As", "As", "As", "As", "Al", "Al", "Al", "Al", "Al", "As", "As", "As", "As", "As", "Ga", "Ga", "Ga", "Ga", "Ga", "As", "As", "As", "As", "As", "Al", "Al", "Al", "Al", "Al", "As", "As", "As", "As", "As", "Ga", "Ga", "Ga", "Ga", "Ga", "As", "As", "As", "As", "As", "As", "W", "W", "W", "W", "W", "W", "W", "W", "W", "W", "W", "W", "W", "W", "W", "W", "W", "W", "W", "W", "W", "W", "W", "W", "W", "W", "W", "W", "W", "W", "W", "W", "W", "W", "W", "W", "W", "W", "W", "W"], "cartesian_positions_angstrom": [[-7.13, 5.453, -13.854], [-0.109, 4.442, -13.814], [-3.11, 3.438, -13.825], [-2.117, 0.432, -13.812], [-4.124, 6.449, -13.842], [-6.13, 2.434, -13.823], [-5.127, 9.463, -13.82], [-1.109, 7.452, -13.802], [-8.143, 3.422, -12.232], [-4.127, 1.433, -12.199], [0.883, 6.449, -12.188], [-1.12, 2.437, -12.202], [-5.109, 4.416, -12.214], [-6.131, 7.48, -12.23], [-2.102, 5.437, -12.197], [-3.112, 8.483, -12.222], [-7.117, 5.417, -10.829], [-0.1, 4.49, -10.62], [-3.106, 3.413, -10.685], [-2.153, 0.375, -10.648], [-6.149, 2.349, -10.652], [-4.078, 6.486, -10.802], [-5.106, 9.535, -10.639], [-1.145, 7.506, -10.604], [-8.051, 3.637, -9.194], [-2.186, 5.424, -9.301], [-0.939, 2.353, -9.218], [0.871, 6.475, -9.162], [-3.331, 8.371, -9.152], [-5.145, 4.56, -9.246], [-4.107, 1.447, -9.177], [-6.131, 7.325, -9.312], [-3.903, 7.218, -6.933], [0.026, 7.984, -7.121], [-0.077, 3.379, -7.044], [-4.078, 4.64, -6.996], [-0.024, 0.637, -6.899], [-6.05, 4.018, -5.616], [2.003, 3.992, -5.794], [1.99, 8.034, -5.651], [-2.052, 4.017, -5.7], [-1.956, 8.016, -5.647], [-2.007, 10.037, -4.256], [-6.022, 6.022, -4.256], [2.007, 6.022, -4.256], [-2.007, 2.007, -4.256], [-2.007, 6.022, -4.256], [0.0, 10.037, -2.844], [-4.015, 6.022, -2.844], [-4.015, 10.037, -2.844], [0.0, 2.007, -2.844], [0.0, 6.022, -2.844], [-4.015, 4.015, -1.422], [-4.015, 8.029, -1.422], [0.0, 0.0, -1.422], [0.0, 4.015, -1.422], [0.0, 8.029, -1.422], [-6.022, 4.015, 0.0], [2.007, 4.015, 0.0], [2.007, 8.029, 0.0], [-2.007, 4.015, 0.0], [-2.007, 8.029, 0.0], [-2.007, 10.037, 1.411], [-6.022, 6.022, 1.411], [2.007, 6.022, 1.411], [-2.007, 2.007, 1.411], [-2.007, 6.022, 1.411], [0.0, 10.037, 2.822], [-4.015, 6.022, 2.822], [-4.015, 10.037, 2.822], [0.0, 2.007, 2.822], [0.0, 6.022, 2.822], [-4.015, 4.015, 4.245], [-4.015, 8.029, 4.245], [0.0, 0.0, 4.245], [0.0, 4.015, 4.245], [0.0, 8.029, 4.245], [-6.019, 4.083, 5.674], [2.004, 3.947, 5.674], [2.013, 8.097, 5.668], [-2.008, 4.015, 5.658], [-2.014, 7.961, 5.668], [1.844, 6.023, 6.949], [-1.854, 10.036, 6.948], [-2.08, 2.07, 7.15], [-1.943, 5.959, 7.153], [-6.025, 6.022, 7.253], [-4.02, 10.037, 8.109], [0.03, 5.82, 8.555], [-4.054, 2.207, 8.554], [-0.069, 2.243, 8.679], [-3.955, 5.79, 8.685], [3.761, 7.99, 9.445], [-3.762, 8.074, 9.453], [-0.005, 8.028, 9.622], [-0.022, 2.995, 11.261], [-4.011, 5.045, 11.267], [2.055, 7.088, 11.305], [-2.073, 8.982, 11.305], [-2.947, 2.102, 11.45], [-5.099, 7.975, 11.521], [-1.087, 5.938, 11.452], [-6.967, 4.076, 11.52], [-0.01, 8.036, 12.61], [1.001, 5.1, 12.841], [-5.038, 2.94, 12.841], [-4.023, 10.045, 12.831], [-2.993, 7.092, 12.887], [-1.039, 0.952, 12.882], [-2.015, 4.019, 12.908], [-6.033, 6.026, 12.9], [-0.005, 3.032, 14.365], [-4.027, 5.008, 14.363], [1.994, 7.025, 14.382], [-2.011, 9.049, 14.386], [-3.023, 1.996, 14.369], [-1.009, 6.046, 14.368], [-7.032, 4.013, 14.397], [-5.03, 8.044, 14.394], [-0.01, 8.038, 15.962], [0.987, 5.028, 15.98], [-5.018, 3.015, 15.984], [-4.024, 10.044, 15.983], [-3.022, 7.029, 15.988], [-1.012, 1.012, 15.985], [-2.017, 4.021, 15.991], [-6.03, 6.026, 15.991], [-1.015, 6.028, 17.52], [-0.01, 3.019, 17.512], [-5.029, 8.039, 17.517], [-4.024, 5.022, 17.518], [-3.019, 2.015, 17.526], [1.996, 7.034, 17.523], [-7.033, 4.018, 17.523], [-2.017, 9.037, 17.527], [-3.019, 7.032, 19.148], [-2.019, 4.021, 19.146], [0.992, 5.029, 19.136], [-6.028, 6.027, 19.14], [-5.028, 3.013, 19.15], [-0.011, 8.037, 19.149], [-1.015, 1.011, 19.141], [-4.023, 10.044, 19.136]]}}, {"contact_face": "(110)", "contact_strains_percent": [3.4, -2.5], "area_angstrom2": 64.5, "formula": "Al17As35Ga17W54", "electron_barrier_eV": 0.64, "hole_barrier_eV": 1.1, "interface_energy_J_per_m2": 2.13, "rough_electron_barriers_at_the_semiconductors_upper_and_lower_faces_from_the_field_in_its_middle_eV": [0.49, 0.78], "k_mesh": [4, 4, 1], "largest_force_eV_per_angstrom": 0.097, "relaxation_settled": true, "thickest_mixed_layer_angstrom": 0.0, "contact_atoms": 54, "contact_atoms_over_3.6_angstrom_from_the_semiconductors": 36, "structure_from_the_learned_potential": {"lattice_angstrom": [[8.029, 0.0, 0.0], [0.0, 8.029, 0.0], [-2.423, -1.159, 37.204]], "species": ["W", "W", "W", "W", "W", "W", "W", "W", "W", "W", "W", "W", "W", "W", "W", "W", "W", "W", "As", "As", "As", "Al", "Ga", "Al", "Al", "Al", "As", "As", "As", "As", "Ga", "Ga", "Ga", "Ga", "As", "As", "As", "As", "Al", "Al", "Al", "Al", "As", "As", "As", "As", "Ga", "Ga", "Ga", "Ga", "As", "As", "As", "As", "Al", "Al", "Al", "Al", "As", "As", "As", "As", "Ga", "Ga", "Ga", "Ga", "As", "As", "As", "As", "Al", "Al", "Al", "Al", "As", "As", "As", "As", "Ga", "Ga", "Ga", "Ga", "As", "As", "Al", "As", "As", "W", "W", "W", "W", "W", "W", "W", "W", "W", "W", "W", "W", "W", "W", "W", "W", "W", "W", "W", "W", "W", "W", "W", "W", "W", "W", "W", "W", "W", "W", "W", "W", "W", "W", "W", "W"], "cartesian_positions_angstrom": [[6.385, 3.863, -15.025], [1.086, 7.441, -15.022], [3.727, 5.633, -15.016], [1.102, 2.082, -15.022], [6.414, 1.186, -15.017], [3.76, 0.301, -15.008], [3.742, 2.982, -14.992], [1.057, 4.777, -14.982], [6.444, 6.541, -14.973], [7.77, 2.99, -12.909], [5.054, 7.358, -12.819], [2.418, 6.548, -12.81], [7.767, 5.65, -12.808], [2.458, 1.207, -12.811], [5.036, 4.775, -12.769], [7.797, 0.335, -12.752], [5.112, 2.055, -12.732], [2.38, 3.898, -12.644], [6.422, 3.71, -10.91], [1.475, 7.832, -10.85], [6.099, 0.469, -10.837], [0.966, 2.347, -10.74], [3.616, 2.712, -10.69], [5.716, 6.092, -10.253], [2.023, 5.399, -10.26], [6.191, 2.091, -9.032], [7.949, 5.894, -8.796], [3.881, 5.944, -8.631], [3.914, 2.09, -8.336], [0.425, 2.022, -8.325], [0.072, 7.836, -7.2], [3.956, 7.906, -7.139], [8.019, 4.114, -7.09], [3.986, 4.13, -7.003], [6.041, -0.022, -5.769], [6.025, 4.026, -5.652], [1.999, -0.04, -5.672], [1.974, 4.055, -5.628], [6.022, 6.022, -4.256], [6.022, 2.007, -4.256], [2.007, 6.022, -4.256], [2.007, 2.007, -4.256], [0.0, 6.022, -2.844], [0.0, 2.007, -2.844], [4.015, 6.022, -2.844], [4.015, 2.007, -2.844], [0.0, 0.0, -1.422], [0.0, 4.015, -1.422], [4.015, 0.0, -1.422], [4.015, 4.015, -1.422], [6.022, 0.0, 0.0], [6.022, 4.015, 0.0], [2.007, 0.0, 0.0], [2.007, 4.015, 0.0], [6.022, 6.022, 1.411], [6.022, 2.007, 1.411], [2.007, 6.022, 1.411], [2.007, 2.007, 1.411], [0.0, 6.022, 2.822], [0.0, 2.007, 2.822], [4.015, 6.022, 2.822], [4.015, 2.007, 2.822], [0.0, 0.0, 4.245], [0.0, 4.015, 4.245], [4.015, 0.0, 4.245], [4.015, 4.015, 4.245], [6.06, -0.037, 5.7], [6.022, 4.017, 5.668], [1.97, 0.017, 5.701], [2.008, 4.013, 5.67], [6.062, 2.007, 7.039], [1.945, 6.012, 7.065], [1.991, 2.037, 7.106], [6.058, 5.982, 7.129], [3.963, 6.11, 8.418], [4.064, 1.906, 8.429], [7.997, 2.26, 8.56], [0.033, 5.75, 8.631], [8.019, 0.015, 9.392], [4.016, 4.009, 9.559], [4.01, 8.017, 9.977], [7.854, 2.511, 11.142], [6.156, 7.891, 11.156], [1.86, 0.136, 11.15], [0.183, 5.64, 11.202], [2.441, 3.576, 11.409], [5.495, 4.532, 11.45], [1.416, 1.781, 13.171], [6.609, 6.303, 13.188], [4.013, 0.036, 13.196], [4.066, 2.727, 13.29], [3.936, 5.384, 13.311], [6.731, 0.982, 13.322], [6.765, 3.568, 13.345], [1.286, 7.102, 13.34], [1.262, 4.525, 13.366], [2.684, 0.911, 15.443], [5.325, 7.187, 15.449], [2.67, 3.577, 15.494], [5.339, 4.516, 15.491], [8.017, 0.034, 15.498], [5.355, 1.817, 15.494], [2.657, 6.282, 15.515], [0.027, 2.701, 15.546], [7.981, 5.392, 15.551], [4.004, 0.034, 17.718], [1.332, 7.172, 17.729], [6.67, 6.28, 17.73], [4.004, 2.706, 17.723], [1.332, 1.816, 17.728], [6.674, 0.923, 17.726], [4.0, 5.387, 17.727], [1.328, 4.494, 17.746], [6.676, 3.599, 17.743], [2.663, 0.92, 19.965], [8.02, 0.035, 19.961], [5.337, 7.169, 19.967], [2.66, 3.604, 19.973], [8.012, 2.706, 19.971], [5.339, 1.818, 19.962], [2.667, 6.276, 19.967], [8.014, 5.384, 19.973], [5.337, 4.491, 19.972]]}, "structure_relaxed_in_r2scan": {"lattice_angstrom": [[8.029, 0.0, 0.0], [0.0, 8.029, 0.0], [-2.423, -1.17, 37.212]], "species": ["W", "W", "W", "W", "W", "W", "W", "W", "W", "W", "W", "W", "W", "W", "W", "W", "W", "W", "As", "As", "As", "Al", "Ga", "Al", "Al", "Al", "As", "As", "As", "As", "Ga", "Ga", "Ga", "Ga", "As", "As", "As", "As", "Al", "Al", "Al", "Al", "As", "As", "As", "As", "Ga", "Ga", "Ga", "Ga", "As", "As", "As", "As", "Al", "Al", "Al", "Al", "As", "As", "As", "As", "Ga", "Ga", "Ga", "Ga", "As", "As", "As", "As", "Al", "Al", "Al", "Al", "As", "As", "As", "As", "Ga", "Ga", "Ga", "Ga", "As", "As", "Al", "As", "As", "W", "W", "W", "W", "W", "W", "W", "W", "W", "W", "W", "W", "W", "W", "W", "W", "W", "W", "W", "W", "W", "W", "W", "W", "W", "W", "W", "W", "W", "W", "W", "W", "W", "W", "W", "W"], "cartesian_positions_angstrom": [[6.397, 3.883, -15.035], [1.091, 7.45, -15.017], [3.737, 5.644, -15.026], [1.094, 2.091, -15.029], [6.418, 1.204, -15.012], [3.754, 0.309, -15.016], [3.747, 2.999, -15.008], [1.048, 4.785, -14.996], [6.433, 6.56, -14.986], [7.778, 3.019, -12.896], [5.055, 7.376, -12.826], [2.413, 6.555, -12.837], [7.76, 5.673, -12.809], [2.456, 1.215, -12.828], [5.061, 4.777, -12.784], [7.766, 0.335, -12.761], [5.091, 2.048, -12.77], [2.366, 3.905, -12.687], [6.439, 3.722, -10.901], [1.476, 7.803, -10.852], [6.072, 0.476, -10.833], [0.951, 2.27, -10.746], [3.56, 2.754, -10.708], [5.735, 6.09, -10.262], [2.066, 5.365, -10.301], [6.163, 2.101, -9.048], [7.972, 5.879, -8.788], [3.892, 5.937, -8.622], [3.892, 2.091, -8.353], [0.395, 2.009, -8.329], [0.08, 7.826, -7.212], [3.958, 7.908, -7.148], [8.025, 4.106, -7.092], [3.99, 4.119, -7.007], [6.043, -0.022, -5.764], [6.026, 4.021, -5.647], [2.002, -0.034, -5.666], [1.976, 4.049, -5.625], [6.022, 6.022, -4.256], [6.022, 2.007, -4.256], [2.007, 6.022, -4.256], [2.007, 2.007, -4.256], [0.0, 6.022, -2.844], [0.0, 2.007, -2.844], [4.015, 6.022, -2.844], [4.015, 2.007, -2.844], [0.0, 0.0, -1.422], [0.0, 4.015, -1.422], [4.015, 0.0, -1.422], [4.015, 4.015, -1.422], [6.022, 0.0, 0.0], [6.022, 4.015, 0.0], [2.007, 0.0, 0.0], [2.007, 4.015, 0.0], [6.022, 6.022, 1.411], [6.022, 2.007, 1.411], [2.007, 6.022, 1.411], [2.007, 2.007, 1.411], [0.0, 6.022, 2.822], [0.0, 2.007, 2.822], [4.015, 6.022, 2.822], [4.015, 2.007, 2.822], [0.0, 0.0, 4.245], [0.0, 4.015, 4.245], [4.015, 0.0, 4.245], [4.015, 4.015, 4.245], [6.058, -0.022, 5.685], [6.02, 4.021, 5.661], [1.972, 0.024, 5.686], [2.012, 4.008, 5.659], [6.074, 2.014, 7.063], [1.953, 6.016, 7.057], [1.991, 2.036, 7.128], [6.051, 5.997, 7.124], [3.966, 6.141, 8.41], [4.069, 1.882, 8.432], [8.006, 2.277, 8.593], [0.031, 5.749, 8.596], [8.048, 0.006, 9.372], [4.01, 4.017, 9.521], [4.032, 8.01, 10.065], [7.8, 2.496, 11.207], [6.251, 7.894, 11.126], [1.818, 0.131, 11.14], [0.195, 5.65, 11.212], [2.51, 3.568, 11.408], [5.459, 4.571, 11.42], [1.393, 1.763, 13.22], [6.616, 6.326, 13.253], [3.998, 0.032, 13.296], [4.036, 2.709, 13.313], [3.962, 5.392, 13.326], [6.68, 0.969, 13.336], [6.722, 3.602, 13.324], [1.318, 7.118, 13.352], [1.289, 4.501, 13.349], [2.677, 0.912, 15.48], [5.322, 7.184, 15.484], [2.67, 3.58, 15.511], [5.328, 4.511, 15.51], [8.012, 0.037, 15.517], [5.357, 1.829, 15.528], [2.642, 6.268, 15.538], [0.015, 2.705, 15.527], [7.983, 5.385, 15.535], [4.001, 0.034, 17.736], [1.326, 7.171, 17.738], [6.67, 6.283, 17.739], [4.004, 2.707, 17.738], [1.328, 1.817, 17.74], [6.674, 0.924, 17.732], [3.996, 5.386, 17.736], [1.32, 4.492, 17.742], [6.676, 3.602, 17.744], [2.664, 0.923, 19.974], [8.018, 0.035, 19.97], [5.337, 7.169, 19.973], [2.662, 3.609, 19.973], [8.012, 2.703, 19.973], [5.335, 1.82, 19.973], [2.665, 6.276, 19.972], [8.013, 5.384, 19.975], [5.342, 4.496, 19.975]]}}], "notes_on_the_results": {"notes": ["the search could add or remove atoms at the chemical potentials given, as if from a reservoir, and the interface energy includes what that gained; had the two crystals been their only source, with pure elements left over or the alloy's proportions shifted, the same cells would give 2.23 J/m², or less if those elements reacted in turn", "along (001) this ordered alloy is a stack of pure planes, and the search tried only three of each face's four endings, so which parent compound's layer meets the contact, and a surplus of up to a plane, may come from that limit or from only a slight preference"]}, "run_times": ["structure search with the learned potential PET-MAD, 4 runs (88 to 158 atoms): 305 to 463 s each on 16 vCPUs (Intel Xeon).", "r²SCAN relaxation in our DFT code, 2 runs (123 to 143 atoms): 183 to 248 s each on 16 vCPUs (AMD EPYC).", "r²SCAN single point in our DFT code (143 atoms): 1,102 s on 16 vCPUs (AMD EPYC).", "r²SCAN single point in our DFT code (123 atoms): 181 s on 16 vCPUs (AMD EPYC)."]}